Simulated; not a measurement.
{"formula": "C10H20I2N2O2Si2", "space_group": "P2_1/c", "property": "orbital make-up of the electronic states", "method": {"name": "r²SCAN+rVV10, with Löwdin's projections of the states", "program": "our DFT code", "known_error": "In our tests on 61 crystals, our DFT code and VASP agreed within 0.05 eV on a centre and 1 point on a share nine times in ten, but another choice of orbitals often changes a share by 10 to 60% of itself, and typically moves a centre by 0.1 eV, or by 0.3 for an early metal's d and 0.7 for a metal's p."}, "notes": ["Our DFT code projects the states on free atoms' orbitals, made orthogonal by Löwdin's method, and our own script averages over energy, so counts and shares are approximate.", "A shell's centre is the mean energy of the middle 80% of its filled states, over all its element's atoms, and its marks are the means around their 10% and 90% points. Its count includes its share of the bonds, so a formally empty shell has one too.", "What a shell has below the lowest energy that is counted, as in the 2s bands of N, O and F, is left out, so its count can be short.", "Energies are from the valence-band top, and states are counted down to −12 eV. A shell may have gaps between its marks, so its centre is a mean and needn't be a level. Weight in a distant band can pull a mark far out, and the centre too.", "The shares of the highest filled and the lowest empty state are means over any states that are degenerate with them. Those within 0.3 eV can differ, since a flatter band nearby can outweigh that state.", "The rest of the states lies in shells that aren't named, such as most elements' outer s, or in no orbital, as between the atoms.", "These states are calculated without spin–orbit coupling, which would split I 5p.", "The remaining notes are on the crystal's structure and ground state.", "In a crystal of molecules, the gap in r²SCAN+rVV10 was typically 35 to 45% narrower than by G₀W₀ in our tests.", "With spin–orbit coupling a gap in r²SCAN+rVV10 is usually too narrow, so it needn't be nearer the real one than the gap without."], "structure": {"cell": {"a": 7.23, "b": 9.778, "c": 12.017, "beta": 103.15}, "sites": [["N", "4e", 0.0217, 0.1355, 0.0333], ["H", "4e", 0.0638, 0.7081, 0.8714], ["H", "4e", 0.0255, 0.1517, 0.5109], ["H", "4e", 0.1971, 0.6567, 0.6127], ["H", "4e", 0.2238, 0.2126, 0.3593], ["H", "4e", 0.269, 0.6098, 0.486], ["H", "4e", 0.4007, 0.1577, 0.8799], ["H", "4e", 0.4263, 0.7188, 0.9086], ["H", "4e", 0.4239, 0.0766, 0.5428], ["H", "4e", 0.4595, 0.1707, 0.352], ["H", "4e", 0.425, 0.5743, 0.8193], ["Si", "4e", 0.2949, 0.2186, 0.6762], ["C", "4e", 0.0459, 0.2256, 0.5809], ["C", "4e", 0.1606, 0.5934, 0.5354], ["C", "4e", 0.1657, 0.0531, 0.0687], ["C", "4e", 0.3496, 0.2496, 0.3326], ["C", "4e", 0.4852, 0.1396, 0.6169], ["O", "4e", 0.3173, 0.0998, 0.1335], ["I", "4e", 0.16, 0.5618, 0.2217]], "relaxed_in": "r²SCAN+rVV10", "starting_structure": "a measured one from the Crystallography Open Database"}, "values": {"filled_shells": {"N 2p": {"electrons_per_atom": 2.9, "centre_eV": -5.7, "lower_mark_eV": -9.9, "upper_mark_eV": -1.7}, "H 1s": {"electrons_per_atom": 0.6, "centre_eV": -4.9, "lower_mark_eV": -7.8, "upper_mark_eV": -2.7}, "Si 3p": {"electrons_per_atom": 1.5, "centre_eV": -3.72, "lower_mark_eV": -9.0, "upper_mark_eV": -1.6}, "C 2p": {"electrons_per_atom": 3.0, "centre_eV": -4.99, "lower_mark_eV": -8.5, "upper_mark_eV": -2.3}, "O 2p": {"electrons_per_atom": 4.6, "centre_eV": -5.24, "lower_mark_eV": -9.3, "upper_mark_eV": -2.2}, "I 5p": {"electrons_per_atom": 5.6, "centre_eV": -0.2, "lower_mark_eV": -0.7, "upper_mark_eV": 0.0}}, "shares_within_0.3_eV_of_the_valence_band_top_percent": {"I 5p": 93, "C 2p": 3, "H 1s": 1, "N 2p": 1, "the rest": 2}, "shares_within_0.3_eV_of_the_conduction_band_bottom_percent": {"C 2p": 53, "N 2p": 21, "O 2p": 15, "H 1s": 5, "the rest": 6}, "shares_of_the_highest_filled_state_percent": {"I 5p": 94, "C 2p": 3, "H 1s": 1, "the rest": 1}, "shares_of_the_lowest_empty_state_percent": {"C 2p": 52, "N 2p": 21, "O 2p": 14, "H 1s": 6, "the rest": 6}}, "ground_state": {"method": "r²SCAN+rVV10", "program": "our DFT code", "energy_above_hull_meV_per_atom": 227, "magnetic_order": "none"}, "run_times": {"this_property": ["Our DFT code, r²SCAN+rVV10 single point with density of states (76 atoms, 36 k-points, 240-point k-mesh for the density of states): 1.9 min on 16 vCPUs (AMD EPYC)."]}}